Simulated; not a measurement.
{"formula": "Au2InAlTe4", "space_group": "I-4", "property": "surface energy and band edges", "of": {"face": "(1 1 2)", "terminations": ["Au2InAl, with 3 Te at 0.88 Å beneath it as cut", "Te, with 3 Te at 0.12 Å beneath it as cut"]}, "method": {"name": "r²SCAN+rVV10 on a slab", "program": "dft"}, "notes": ["The cut breaks 2.9 Au–Te (2.72 to 2.73 Å), 1.5 Al–Te (2.64 Å) and 1.5 In–Te (2.81 Å) bonds per nm², for the two new faces together.", "The slab's two sides differ, so its energy and stress are their means, and any pair of numbers is in the order of the terminations.", "The slab is bare and stoichiometric. A learned potential (PET-OMat) chose its cut.", "The values leave out spin–orbit coupling.", "The remaining notes are on the crystal's structure and ground state.", "The ground state's two gaps alone don't show whether spin–orbit coupling has inverted the bands.", "Without spin–orbit coupling, a narrow gap in r²SCAN+rVV10 of a compound of Sb, Te, Hg or Tl can be too wide as well as too narrow.", "With spin–orbit coupling a gap in r²SCAN+rVV10 is usually too narrow, unless the bands are inverted, so it needn't be nearer the real one than the gap without."], "caution": "Some of these results are doubtful; see the notes after them.", "structure": {"cell": {"a": 6.312, "c": 12.503}, "sites": [["Au", "2a", 0, 0, 0], ["Au", "2c", 0, 0.5, 0.25], ["In", "2b", 0, 0, 0.5], ["Al", "2d", 0, 0.5, 0.75], ["Te", "8g", 0.2375, 0.2502, 0.8694]], "relaxed_in": "r²SCAN+rVV10", "starting_structure": "a calculated one from the Open Quantum Materials Database", "slab": {"atoms": 40, "thickness_A": 18.2, "surface_cell": {"a": 7.68, "b": 8.93, "gamma": 90.0}}}, "values": {"mean_surface_energy_J_per_m2": null, "ionisation_energy_eV": null, "electron_affinity_eV": null}, "ground_state": {"method": "r²SCAN+rVV10", "program": "dft", "energy_above_hull_meV_per_atom": 46, "magnetic_order": "none"}, "notes_on_the_results": {"notes": ["As cut, the slab seems to have an electric field inside, from a polar cut or from charge that passes between its sides, and it wasn't relaxed. Another termination of this face needn't have one. Such a field tilts a slab's levels, and makes its energy depend on its thickness. So its figures are unreliable, and none is given as a value."], "on_the_method": {"known_error": "None applies, since it gives no value."}}, "run_times": {"this_property": ["The learned potential PET-OMat, first guess at the structure, which DFT may not use (8 atoms): 7 s on 4 vCPUs (Intel Xeon).", "The learned potential PET-OMat, screening and relaxations of candidate slabs, 4 runs (at most 128 atoms): from 27 s (1 face) to 5.1 min (14 faces) on 16 vCPUs, summing to 8.2 min.", "r²SCAN+rVV10 single point, 22 runs: from 11 s (8 atoms, 160 k-points) to 7.0 min (64 atoms, 10 k-points, cell with vacuum) on 16 vCPUs, summing to 39 min.", "r²SCAN+rVV10 single point, 3 runs (8 atoms): from 25 s (128 k-points) to 40 s (160 k-points) on 4 vCPUs (Intel Xeon), summing to 98 s.", "r²SCAN+rVV10 relaxation in a fixed cell, 7 runs (cell with vacuum): from 38 s (24 atoms, 12 k-points, 6 steps) to 6.3 min (64 atoms, 8 k-points, 9 steps) on 16 vCPUs, summing to 14 min.", "r²SCAN+rVV10 single point with band energies, 3 runs (cell with vacuum): from 71 s (32 atoms, 20 k-points, bands at 20 k-points) to 4.3 min (40 atoms, 16 k-points, bands at 20 k-points) on 16 vCPUs, summing to 9.4 min.", "r²SCAN+rVV10 single point with band energies (8 atoms, 75 k-points, bands at 1 k-point): 15 s on 4 vCPUs (Intel Xeon).", "HSE06 single point, 2 runs: 18 s (8 atoms, 75 k-points) and 1.9 min (40 atoms, 3 k-points, cell with vacuum) on 16 vCPUs.", "HSE06 single point with band energies (8 atoms, 75 k-points, bands at 3 k-points): 53 s on 16 vCPUs (AMD EPYC).", "Together these used 20 vCPU-hours.", "These runs were for 7 cuts of its faces together."]}}